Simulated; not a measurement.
{"formula": "SrLaCrO4", "space_group": "I4mm", "property": "surface energy and band edges", "of": {"face": "(1 0 3)", "terminations": ["half a plane of O, with La at 1.20 Å beneath it as cut", "half a plane of O, with Sr at 1.19 Å beneath it as cut"]}, "method": {"name": "r²SCAN+U (U = 1 eV on Cr) on a slab", "program": "dft"}, "notes": ["The cut leaves half of one plane on each side, and a face that ends in a whole plane can have very different values.", "The slab's two sides differ, so its energy and stress are their means, and any pair of numbers is in the order of the terminations.", "With a U, the d or f electrons at a face may have several states, and no other was sought.", "The slab is bare and stoichiometric. A learned potential (PET-OMat) chose its cut.", "The remaining notes are on the crystal's structure and ground state.", "In our tests on oxides, the gap in r²SCAN with a U missed measured ones by 0.5 eV on average, and was about as often too wide as too narrow.", "r²SCAN+U can choose the wrong magnetic order, or give one to a crystal that really has none."], "caution": "Some of these results are doubtful; see the notes after them.", "structure": {"cell": {"a": 3.871, "c": 12.416}, "sites": [["Sr", "2a", 0, 0, 0], ["La", "2a", 0, 0, 0.2824], ["Cr", "2a", 0, 0, 0.6387], ["O", "2a", 0, 0, 0.4724], ["O", "2a", 0, 0, 0.804], ["O", "4b", 0, 0.5, 0.1458]], "relaxed_in": "r²SCAN+U (U = 1 eV on Cr)", "starting_structure": "a calculated one, made by putting other elements into a structure from the Materials Project or the Crystallography Open Database and relaxing it with the learned potential PET-OMat", "slab": {"atoms": 84, "thickness_A": 17.0, "surface_cell": {"a": 7.74, "b": 8.72, "gamma": 77.2}}}, "values": {"mean_surface_energy_J_per_m2": null, "ionisation_energy_eV": null, "electron_affinity_eV": null}, "ground_state": {"method": "r²SCAN+U", "program": "dft", "energy_above_hull_meV_per_atom": 0, "magnetic_order": "antiferromagnetic"}, "notes_on_the_results": {"notes": ["Those differ slightly, which adds to the error of any difference between the runs, and can by itself fail a check.", "As cut, the slab has an electric field inside, from a polar cut or from charge that passes between its sides, and it wasn't relaxed. Another termination of this face needn't have one. Such a field tilts a slab's levels, and makes its energy depend on its thickness. So its figures are unreliable, and none is given as a value.", "The cut breaks 13.7 La–O (2.36 to 2.75 Å), 13.7 Sr–O (2.43 to 2.76 Å) and 6.1 Cr–O (1.94 to 2.06 Å) bonds per nm², for the two new faces together."], "on_the_method": {"known_error": "None applies, since it gives no value."}}, "run_times": {"this_property": ["The learned potential PET-OMat, first guess at the structure, which DFT may not use (14 atoms): 10 s on 4 vCPUs (AMD EPYC).", "The learned potential PET-OMat, screening and relaxations of candidate slabs, 6 runs: from 71 s (at most 96 atoms, 1 face) to 5.0 min (at most 96 atoms, 10 faces) on 16 vCPUs (AMD EPYC), summing to 16 min.", "r²SCAN+U single point, 2 runs (42 atoms, spin-polarised, cell with vacuum): 2.8 min (16 k-points) and 15 min (100 k-points) on 16 vCPUs (AMD EPYC).", "r²SCAN+U single point, 4 runs (14 atoms, spin-polarised): from 14 s (4×4×4 k-mesh) to 22 s (81 k-points) on 4 vCPUs (AMD EPYC), summing to 73 s.", "r²SCAN+U single point, 18 runs (spin-polarised): from 14 s (14 atoms, 78 k-points) to 15 min (70 atoms, 56 k-points, cell with vacuum) on 16 vCPUs, summing to 66 min.", "r²SCAN+U relaxation in a fixed cell, 4 runs (spin-polarised, cell with vacuum): from 42 s (28 atoms, 9 k-points, 6 steps) to 8.0 min (126 atoms, 6 k-points, 7 steps) on 16 vCPUs, summing to 12 min.", "r²SCAN+U single point with band energies, 2 runs (spin-polarised, cell with vacuum): 2.3 min (42 atoms, 12 k-points, bands at 29 k-points) and 7.7 min (126 atoms, 6 k-points, bands at 14 k-points) on 16 vCPUs (AMD EPYC).", "r²SCAN+U single point with band energies (14 atoms, 36 k-points, bands at 1 k-point, spin-polarised): 11 s on 4 vCPUs (AMD EPYC).", "HSE06 single point (14 atoms, 36 k-points, spin-polarised): 13 s on 16 vCPUs (AMD EPYC).", "HSE06 single point, 2 runs (spin-polarised, cell with vacuum): 83 s (28 atoms, 6 k-points) and 4.2 min (84 atoms, 2 k-points) on 16 vCPUs (AMD EPYC).", "Together these used 34 vCPU-hours.", "These runs were for 7 cuts of its faces together."]}}